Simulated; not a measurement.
{"formula": "K2Pa2PuSe6", "space_group": "C2/m", "property": "Bader charges", "method": {"name": "r²SCAN+rVV10, with Bader's analysis of the density", "program": "our DFT code", "known_error": "In our tests on over 100 crystals, our DFT code's and VASP's mean charges of an element differed by 0.01 e in the median, and by about 0.3 e at most, in perchlorates, where our DFT code's match a calculation with all the electrons."}, "notes": ["A Bader charge is not an oxidation state: in a salt it's usually smaller, and in an alloy it also counts how the atoms share the space.", "Our own script averages the atoms' charges, and gives any maximum of the density on a bond between two like atoms of a non-metal or metalloid to those atoms.", "Electrons between the atoms, as in an electride, count as an atom's unless the density has a maximum there.", "The values leave out spin–orbit coupling.", "The remaining notes are on the crystal's structure and ground state.", "Few compounds of Pa have been made, so a missing competing phase is likelier than usual.", "A partly filled 5f shell has several states in r²SCAN, and a calculation can end in one that is up to 0.1 eV per atom above the lowest, with another gap and another ranking of the magnetic orders.", "The ground state's moments on protactinium and plutonium are the spins alone, without the orbital moments that spin–orbit coupling brings. The real moments on protactinium and plutonium, and their order, may be quite different, or they may vanish.", "r²SCAN puts the filled 5f levels of protactinium and plutonium too high and the empty ones too low, which can close a gap, and then makes its magnetic order unreliable.", "r²SCAN+rVV10 can give a metal moments that are too large, or that the real one lacks, and can choose the wrong order."], "caution": "The crystal's structure or ground state is in some doubt; see the notes after the results.", "values": {"mean_charges_e": {"K": 0.81, "Pa": 2.06, "Pu": 1.59, "Se": -1.22}, "mean_basin_volumes_Å3": {"K": 22.2, "Pa": 21.9, "Pu": 22.7, "Se": 39.5}}, "structure": {"cell": {"a": 7.329, "b": 12.743, "c": 8.009, "beta": 107.43}, "sites": [["K", "4g", 0, 0.1647, 0], ["Pa", "4h", 0, 0.3346, 0.5], ["Pu", "2c", 0, 0, 0.5], ["Se", "4i", 0.2727, 0, 0.2908], ["Se", "8j", 0.2375, 0.1716, 0.707]], "relaxed_in": "r²SCAN+rVV10", "starting_structure": "a calculated one from the Alexandria database"}, "ground_state": {"method": "r²SCAN+rVV10", "program": "our DFT code", "energy_above_hull_meV_per_atom": 41, "magnetic_order": "ferromagnetic", "kind_of_order_is_decided_in_this_method": false}, "notes_on_the_results": {"notes": ["The basins leave out 2% of the cell, where the density is under 0.001 electrons per bohr³.", "The remaining notes are on the crystal's structure and ground state.", "The magnetic order is undecided, since the lowest states are too close to rank with confidence.", "Spin–orbit coupling takes the ground state's density of states at the Fermi level from 0.36 to 0.52 per eV per atom. So large a change may come from a sharp peak, and is then unreliable."]}, "run_times": {"this_property": ["Our DFT code, r²SCAN+rVV10 single point with Bader charges (11 atoms, 240 k-points, spin-polarised): 2.6 min on 16 vCPUs (AMD EPYC)."]}}